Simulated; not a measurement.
{"material": "amorphous La₅₄Hf₂₄Al₂₂ oxynitride with 48% N", "nominal_atomic_percent": {"Al": 9.54, "Hf": 10.41, "La": 23.41, "N": 27.19, "O": 29.45}, "how_its_cells_were_made": "The learned potential PET-MAD-S 1.6 cooled 6 melts of about 99 atoms (starting temperature 4300 to 4500 K) at 95 to 99 K/ps, with its pressure corrected to DFT's, to 45% of their starting temperature, and then to 300 K in a few ps. VASP, in r²SCAN+rVV10 without spin, then relaxed each glass's atoms and volume at 0 K. Springs kept the hot anions from pairing. So fast a quench leaves more disorder than a real glass has, and the composition may really crystallise or unmix.", "cells": 6, "density": {"method": "The volume that VASP's r²SCAN+rVV10 gave after the learned potential's quench.", "known_error": "It was 4% from the measured density (root mean square) in 45 oxide glasses and dense films.", "g_per_cm3": 6.64}, "thermal_conductivity": {"method": "Calculated by the harmonic theory of Allen and Feldman, in r²SCAN+rVV10 without spin, by our plane-wave PAW DFT code. That relaxed each cell's atoms again at its volume, to 0.003 eV/Å, and found its force constants by perturbation theory, at 500 eV and Γ. They were interpolated to 4×4×4 wavevectors, with the long-ranged forces of the Born charges. A mode's diffusivity sums its couplings to the others by the heat flux, and we gave that sum's delta function a Gaussian's standard deviation of 0.94 to 0.99 meV, which is four spacings of the lower half of the modes. The modes have Bose–Einstein statistics, and the structure is frozen at every temperature. Anharmonicity, the long free paths of sound waves, any electrons' heat and a film's interfaces are left out.", "known_error": "It usually reads low, and it failed its check on films. For about 55 bulk oxide glasses at room temperature, it gave a median 0.8 of the measured value, and 0.65 to 1.1 for eight in ten. About a quarter of those were measured as diffusivities, which we multiplied by our own heat capacities. For 19 oxide and nitride films the median was 0.8 too, but that range was 0.5 to 1.6, and it predicted the changes between one laboratory's films no better than assuming none. In–Zn and In–Ga–Zn oxides read 0.45 to 0.75, and no oxide of Hf or Zr could be checked. Other temperatures are nearly unchecked, and the cold values can be much lower still, as Si₃N₄'s was at 100 K.", "numerical_tests": "In tests on three to fourteen oxide cells each, other k-points, a higher cutoff or HSE06 moved the value at 300 K by under 2%. Twice the atoms moved Al₂O₃'s by 2%, and SiO₂'s by −1 ± 8%. VASP's force constants, with our own sum, agreed within 3% in two cells.", "cautions": ["Some of these results are doubtful; see the notes after them."], "at_300_k_w_per_m_k": 0.717, "its_standard_error_over_the_cells": 0.01, "by_cell_at_300_k_w_per_m_k": {"1": 0.681, "2": 0.758, "3": 0.733, "4": 0.716, "5": 0.673, "6": 0.74}, "thermal_diffusivity_at_300_k_mm2_per_s": 0.341, "by_temperature_w_per_m_k": {"100 K": 0.384, "150 K": 0.513, "200 K": 0.606, "250 K": 0.671, "300 K": 0.717, "400 K": 0.772, "500 K": 0.803, "600 K": 0.821}, "notes_on_the_results": {"cautions": ["In cell 6, some interpolated modes away from Γ are imaginary, and are left out."]}}, "minimum_thermal_conductivity": {"method": "Cahill and Pohl's formula, for comparison, with the speeds of sound from Voigt's averages of VASP's r²SCAN+rVV10 elastic constants. For those a learned potential proposed how the ions follow a strain.", "known_error": "For about 75 oxides and nitrides, the value at 300 K was a median 1.0 times the measured one, and 0.7 to 1.6 for eight in ten. Such cells' Young's moduli average about a fifth under the measured ones, so the speeds are probably a tenth low.", "longitudinal_and_transverse_speeds_km_per_s": [4.52, 2.32], "at_300_k_w_per_m_k": 0.75, "at_high_temperature_w_per_m_k": 0.82}, "thermodynamics": {"method": "Our harmonic sums over the same r²SCAN+rVV10 modes of our DFT code, at constant volume.", "known_error": "They weren't checked against measurements. They leave out anharmonicity, expansion, the glass transition and the configurational entropy.", "heat_capacity_j_per_g_k": {"100 K": 0.15, "150 K": 0.212, "200 K": 0.258, "250 K": 0.292, "300 K": 0.316, "400 K": 0.347, "500 K": 0.364, "600 K": 0.374}, "vibrational_entropy_at_300_k_j_per_k_and_mole_of_atoms": 23.1, "zero_point_energy_mev_per_atom": 61.3}, "vibrations": {"method": "Our sums over the same harmonic r²SCAN+rVV10 modes and Allen–Feldman diffusivities of our DFT code, with the cells pooled. A participation ratio is 1 where all atoms share a mode's energy equally.", "known_error": "They weren't checked against measurements. In four cells of various glasses, VASP's wavenumbers agreed within about 5 cm⁻¹ (root mean square). So small a cell describes the lowest band poorly, and overstates a localised mode's participation ratio.", "columns": ["per cent of the modes", "their mean diffusivity in mm²/s", "per cent of the conductivity at 300 K", "their mean participation ratio at Γ", "per cent of the infrared intensity at Γ, by the Born charges of every cell"], "by_wavenumber_per_cm": {"0 to 50": [3.1, 0.673, 7.7, 0.17, 0.3], "50 to 100": [10.9, 0.46, 18.5, 0.24, 1.5], "100 to 150": [12.0, 0.37, 16.1, 0.27, 3.3], "150 to 200": [9.6, 0.273, 9.2, 0.32, 6.2], "200 to 250": [7.8, 0.247, 6.5, 0.35, 10.0], "250 to 300": [7.7, 0.298, 7.4, 0.34, 11.4], "300 to 350": [7.6, 0.333, 7.7, 0.33, 11.0], "350 to 400": [6.9, 0.348, 6.8, 0.33, 9.7], "400 to 450": [6.0, 0.353, 5.7, 0.31, 8.5], "450 to 500": [5.6, 0.32, 4.4, 0.29, 7.9], "500 to 550": [4.8, 0.316, 3.4, 0.26, 6.0], "550 to 600": [4.1, 0.281, 2.4, 0.23, 5.6], "600 to 650": [3.6, 0.263, 1.8, 0.2, 6.0], "650 to 700": [3.4, 0.208, 1.2, 0.16, 4.9], "700 to 750": [2.9, 0.189, 0.8, 0.12, 3.2], "750 to 800": [2.5, 0.135, 0.4, 0.09, 2.7], "800 to 850": [0.9, 0.055, 0.1, 0.05, 0.8], "850 to 900": [0.5, 0.016, 0.0, 0.02, 0.8], "900 to 950": [0.1, 0.012, 0.0, 0.02, 0.1], "950 to 1000": [0.1, 0.009, 0.0, 0.02, 0.1]}}, "dielectric_response": {"method": "Perturbation theory in r²SCAN+rVV10 by our DFT code, on a shifted 2×2×2 mesh, with the ions' part from the harmonic modes at Γ. One soft mode can dominate that part in a cell, so these are medians over every cell.", "known_error": "These weren't themselves checked against measurements. In 356 oxide cells both constants were a median 2% above those of a method in VASP, whose static constant erred by about 25% against measured oxides. That one was 1.6 to 1.8 times too high for five of nine films with much La or Zr, and only 0.4 to 0.6 of the four highest measured constants, those of Nb₂O₅, SrTa₂O₆, LaLuO₃ and a bismuth borate.", "electronic_dielectric_constant": 5.37, "static_dielectric_constant": 26.3, "mean_born_charges_e": {"Al": 2.61, "Hf": 4.22, "La": 4.1, "N": -3.18, "O": -2.65}}, "run_times": ["r²SCAN+rVV10 relaxation, perturbation theory with a field and Allen–Feldman sums in our DFT code, 6 runs (97 to 102 atoms): 664 to 843 s each on 16 vCPUs (AMD EPYC)."]}